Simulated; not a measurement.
{"formula": "CaV3O5", "space_group": "P2_1/m", "property": "altermagnetism and spin splitting", "method": {"name": "r²SCAN+U (U = 1 eV on V)", "program": "dft", "known_error": "Its classing of a given order agreed with a second analysis for all 137 antiferromagnets in our tests, so it is as sure as the calculated order and structure."}, "notes": ["In the calculated order, spins are opposed in all of the V1–V2 pairs at 3.02 Å and in all of the V1–V1 pairs at 3.02 Å. An element's sites are numbered as they come in the structure. The real crystal's pattern can be another.", "The remaining notes are on the crystal's structure and ground state.", "In our tests on oxides, the gap in r²SCAN with a U missed measured ones by 0.5 eV on average, and was about as often too wide as too narrow.", "r²SCAN+U can choose the wrong magnetic order, or give one to a crystal that really has none.", "With a U, an order of the d orbitals can distort a crystal far more than it really does."], "values": {"is_altermagnet": false, "largest_spin_moment_within_a_sphere_μB": 2.0, "best_other_order_less_best_altermagnet_meV_per_magnetic_atom": -41}, "structure": {"cell": {"a": 3.021, "b": 12.601, "c": 5.171, "beta": 105.33}, "sites": [["Ca", "2e", 0.4722, 0.25, 0.9639], ["V", "2a", 0, 0, 0], ["V", "4f", 0.2716, 0.6089, 0.539], ["O", "2e", 0.8116, 0.25, 0.619], ["O", "4f", 0.0904, 0.1408, 0.2037], ["O", "4f", 0.3643, 0.0485, 0.7135]], "relaxed_in": "r²SCAN+U (U = 1 eV on V)", "starting_structure": "a calculated one from the Open Quantum Materials Database"}, "ground_state": {"method": "r²SCAN+U", "program": "dft", "energy_above_hull_meV_per_atom": 16, "magnetic_order": "antiferromagnetic"}, "notes_on_the_results": {"notes": ["It isn't an altermagnet, since a translation takes one spin's atoms to the other's, which makes the two spins' bands the same at every k-point. Of the orders that were searched, the best altermagnet lies 41 meV per V higher. That compares the best order of each sort on the structure and k-points of the search's rougher runs, and so leaves out what each gains by relaxing.", "The remaining notes are on the crystal's structure and ground state.", "The crystal's relaxation began in space group Cmcm with 18 atoms in the primitive cell, and didn't keep that symmetry."]}}